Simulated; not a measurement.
{"material": "amorphous SiO₂/largely crystalline HfO₂ with an oxide layer of 75% Al and 25% Pb", "family": "dipole layers between amorphous silica and largely crystalline hafnia", "design": {"dopant": "Pb", "codopant": "Al", "share": 75}, "added_cations_1e14_per_cm2": {"Al": 5.44, "Pb": 1.81}, "method": "Learned potentials made this structure. NEP89 quenched the two films, and PET-MAD relaxed them, and then, with every mass set to 25 u, melted the middle of the stack at 5000 K, held it at 3200 K for 4.5 ps, cooled it to 1400 K in 9 ps and then to 100 K, and relaxed it. r²SCAN at 500 eV (PAW, Γ point, dipole correction) then relaxed it for up to 12 steps, towards 0.12 eV/Å. Atoms tagged 0 stayed where the potentials put them, and those tagged 2 moved as one body. The undoped stacks' and crystalline oxides' values were calculated beforehand in the DFT code, with the same PAW files. A threshold shift is the vacuum step of a blank, which is the same stack with a layer of HfO₂, less this stack's.", "check_against_measurements": "This method missed its check: for six elements, differences between mean shifts were 0.32 V off, where 0.25 was allowed and predicting no change gives 0.44. That supports a large change's direction, and not its size. The other quantities are unchecked. Measured with Al alone, in other stacks: +40 mV for each 10¹⁴/cm² (Suarez-Segovia et al., IEEE Electron Device Letters), and +0.12 V for 0.56 nm of its oxide (Zheng et al., IEEE Transactions on Electron Devices, 2022). No measured shift was compared for Pb.", "limits": "There is no silicon channel, gate metal or fixed charge, and the layer was put at the interface by hand. The potentials have no explicit long-range electrostatics. PET-MAD's energies favour large dipoles more than r²SCAN's do, so it probably exaggerates differences between layers. The slab's free faces can set its gap. The melt's height is fixed by an assumed volume for each oxide, which the added thickness mostly repeats.", "note": "This is one small glass. Its step scatters from glass to glass by 0.6 to 1.2 V, depending on the layer, so only the mean of many is a prediction. A state's shares are as the DFT code divides it among the atoms, and another division would give other shares.", "zero_of_the_shifts": "The blank only adds HfO₂ to HfO₂, which should shift nothing, yet its vacuum step lies 0.26 ± 0.05 V from that of the stack with no layer, for an unknown cause. So the zero of these shifts is unsure by about that much, and those from the blank were mostly more negative than the measured ones. This layer's mean shift is negative from the blank and positive from the stack with no layer, so the calculation doesn't show which way it moves a threshold.", "threshold_shift_of_all_cells_V": {"mean": -0.208, "standard_error": 0.081, "cells": 128, "mean_from_the_stack_with_no_layer": 0.057}, "r2SCAN": {"vacuum_step_hafnia_less_silica_eV": -1.488, "slab_gap_eV": 3.843, "highest_filled_state_shares": {"O": 0.94, "Si": 0.03, "Hf": 0.02, "Al": 0.01, "Pb": 0.0}, "lowest_empty_state_shares": {"O": 0.42, "Si": 0.01, "Hf": 0.09, "Al": 0.01, "Pb": 0.47}, "threshold_shift_V": -0.082, "largest_force_left_eV_per_angstrom": 0.101, "dopants": {"Al": {"effective_coordination_number": 4.22, "oxygen_bond_angstrom": 1.8, "share_of_its_oxygens_on_Si": 0.43, "share_of_its_oxygens_on_Hf": 0.57}, "Pb": {"effective_coordination_number": 2.81, "oxygen_bond_angstrom": 2.342, "share_of_its_oxygens_on_Si": 0.33, "share_of_its_oxygens_on_Hf": 0.5}}, "Si_O_Si_bridges": 42, "oxygens_on_one_Si": 12, "O_O_bonds": 0}, "structure_from_the_learned_potentials": {"cell_angstrom": [10.5, 10.5, 29.0], "elements": "O Si Si O O Si Si O O Si O O O O O O Si Si O O O O O Si O O O O O Si O O Si Si Si O O O O O Si O Si O O Si O Si O O O O O O Si Si Si O Si O Si O O O O O Si Si Si O O O O O O O Hf O O Hf Hf O Hf O Hf O O Hf O O O Hf O O Hf O Hf O O Hf O O O O Hf O O O Hf Hf O O O Hf O Hf O Hf O O O Hf O Hf O Hf O O O Hf O O Hf O O Hf O Hf O O O Hf O O O Al Al Pb Al Al O O Al O O O Al O O O O Pb O", "tags": "0111011010010010000011001111000001011000110100110100011000110100110110001221211212112121121222211112112222122112222121112112211212111221221121221111111111111111111", "positions_angstrom": [[3.617, 1.126, 7.529], [0.694, 0.777, 11.564], [8.192, 0.416, 11.873], [8.138, 0.917, 10.327], [2.63, 7.328, 5.703], [9.284, 4.97, 12.068], [3.102, 2.231, 11.572], [6.095, 4.151, 5.94], [8.301, 6.161, 12.468], [1.507, 3.139, 6.325], [9.418, 0.23, 6.156], [1.4, 7.732, 9.976], [2.141, 4.634, 6.086], [0.182, 6.115, 6.148], [6.083, 2.978, 10.374], [10.441, 2.784, 5.993], [6.279, 2.517, 6.13], [1.749, 6.162, 6.479], [7.219, 9.412, 7.008], [8.988, 1.961, 8.079], [3.992, 0.949, 12.151], [9.787, 0.498, 12.338], [2.459, 2.173, 5.429], [8.832, 9.543, 7.109], [7.268, 1.645, 12.513], [5.411, 6.455, 11.155], [9.55, 8.016, 10.951], [4.168, 8.867, 11.028], [9.32, 8.074, 6.713], [2.61, 7.685, 8.798], [4.846, 8.746, 6.47], [6.202, 2.205, 7.729], [6.778, 5.261, 6.93], [9.454, 3.268, 14.761], [9.443, 6.507, 7.084], [0.247, 1.102, 10.029], [7.586, 9.475, 12.17], [1.699, 2.822, 7.92], [9.465, 6.393, 8.716], [7.808, 2.2, 5.678], [2.729, 9.23, 15.101], [8.412, 3.774, 11.353], [3.26, 8.761, 6.246], [3.487, 9.486, 13.641], [5.09, 1.649, 5.413], [9.194, 1.832, 6.455], [2.941, 1.725, 10.04], [3.369, 9.909, 12.038], [9.324, 9.931, 8.608], [10.454, 5.556, 11.061], [3.969, 6.852, 9.112], [2.619, 8.9, 7.724], [6.53, 4.688, 8.43], [1.787, 10.047, 11.67], [7.012, 3.058, 11.714], [3.077, 2.262, 8.556], [6.088, 8.315, 7.376], [6.265, 6.781, 6.885], [10.386, 6.947, 10.094], [1.564, 2.056, 12.161], [3.602, 1.123, 5.898], [6.141, 4.024, 12.793], [8.343, 5.433, 6.586], [1.749, 6.509, 8.086], [9.915, 4.161, 13.42], [9.961, 1.716, 14.88], [5.746, 3.326, 8.807], [9.334, 0.899, 9.255], [4.99, 7.646, 10.156], [5.972, 8.356, 9.008], [3.092, 10.142, 5.396], [4.138, 3.494, 8.656], [3.171, 7.728, 15.489], [0.322, 7.99, 21.581], [0.371, 9.741, 23.536], [6.733, 9.648, 19.926], [1.737, 9.739, 22.061], [4.519, 2.266, 18.409], [8.894, 9.55, 16.516], [6.986, 2.732, 22.079], [0.492, 8.037, 19.421], [5.574, 0.987, 21.591], [8.101, 9.474, 18.374], [9.62, 1.563, 17.954], [9.578, 4.483, 23.171], [3.524, 10.14, 16.24], [8.43, 9.737, 23.601], [0.877, 4.576, 19.271], [1.505, 6.327, 20.022], [8.097, 4.482, 21.792], [8.713, 8.105, 14.118], [6.986, 6.233, 22.079], [3.172, 9.737, 23.595], [8.432, 6.236, 23.601], [1.737, 2.738, 22.058], [1.436, 0.53, 17.633], [5.417, 7.921, 19.413], [6.698, 6.37, 19.92], [8.679, 6.238, 16.515], [6.989, 9.734, 22.074], [1.693, 9.797, 19.912], [6.676, 4.341, 17.789], [5.616, 2.732, 23.551], [5.57, 4.482, 21.593], [1.736, 6.239, 22.06], [2.852, 7.989, 21.777], [4.039, 6.934, 18.547], [8.1, 7.984, 21.787], [9.576, 7.985, 23.171], [4.659, 3.978, 17.383], [4.331, 9.815, 18.911], [5.572, 7.978, 21.592], [8.43, 2.732, 23.604], [9.578, 0.986, 23.17], [5.616, 6.231, 23.552], [10.427, 0.321, 16.167], [0.32, 4.488, 21.579], [5.554, 0.944, 19.409], [6.99, 0.797, 17.902], [6.376, 5.932, 14.95], [0.373, 2.738, 23.536], [7.55, 7.58, 15.49], [7.049, 2.445, 19.903], [4.319, 4.486, 23.173], [5.615, 9.735, 23.542], [2.516, 6.505, 17.198], [5.718, 8.346, 15.062], [2.854, 0.987, 21.775], [9.212, 4.319, 18.875], [4.319, 7.985, 23.173], [0.481, 6.086, 17.868], [6.828, 7.9, 17.76], [0.488, 0.928, 19.412], [2.85, 4.491, 21.777], [0.372, 6.236, 23.537], [7.952, 2.72, 18.223], [0.325, 0.992, 21.579], [4.32, 0.985, 23.171], [9.709, 9.841, 19.47], [1.343, 2.705, 19.879], [8.103, 0.985, 21.784], [7.982, 5.955, 18.469], [3.173, 2.738, 23.588], [3.173, 6.24, 23.592], [7.86, 3.329, 14.981], [8.534, 7.938, 12.367], [2.791, 9.865, 17.982], [5.472, 0.074, 15.027], [6.38, 4.168, 14.647], [10.32, 5.636, 16.291], [9.09, 7.552, 19.003], [4.048, 5.576, 16.194], [4.784, 5.107, 12.128], [1.188, 9.685, 15.118], [5.154, 3.294, 15.61], [10.162, 3.938, 16.049], [4.686, 6.768, 14.946], [4.027, 5.878, 13.514], [1.799, 8.365, 17.834], [2.579, 4.527, 18.054], [3.643, 3.723, 11.828], [2.338, 4.49, 14.29], [1.28, 6.049, 15.461]]}, "structure_after_r2SCAN": {"cell_angstrom": [10.5, 10.5, 29.0], "elements": "O Si Si O O Si Si O O Si O O O O O O Si Si O O O O O Si O O O O O Si O O Si Si Si O O O O O Si O Si O O Si O Si O O O O O O Si Si Si O Si O Si O O O O O Si Si Si O O O O O O O Hf O O Hf Hf O Hf O Hf O O Hf O O O Hf O O Hf O Hf O O Hf O O O O Hf O O O Hf Hf O O O Hf O Hf O Hf O O O Hf O Hf O Hf O O O Hf O O Hf O O Hf O Hf O O O Hf O O O Al Al Pb Al Al O O Al O O O Al O O O O Pb O", "tags": "0111011010010010000011001111000001011000110100110100011000110100110110001221211212112121121222211112112222122112222121112112211212111221221121221111111111111111111", "positions_angstrom": [[3.617, 1.126, 7.529], [0.761, 0.792, 11.514], [8.267, 0.447, 11.863], [8.176, 0.95, 10.324], [2.63, 7.328, 5.703], [9.235, 5.064, 11.94], [3.157, 2.25, 11.544], [6.095, 4.151, 5.94], [8.212, 6.246, 12.249], [1.507, 3.139, 6.325], [9.418, 0.23, 6.156], [1.42, 7.76, 9.964], [2.141, 4.634, 6.086], [0.182, 6.115, 6.148], [6.1, 2.964, 10.37], [10.441, 2.784, 5.993], [6.279, 2.517, 6.13], [1.749, 6.162, 6.479], [7.219, 9.412, 7.008], [8.988, 1.961, 8.079], [4.081, 0.974, 12.066], [9.865, 0.472, 12.296], [2.459, 2.173, 5.429], [8.832, 9.543, 7.109], [7.391, 1.704, 12.524], [5.512, 6.432, 11.063], [9.56, 8.107, 10.825], [4.213, 8.871, 10.94], [9.32, 8.074, 6.713], [2.61, 7.685, 8.798], [4.846, 8.746, 6.47], [6.202, 2.205, 7.729], [6.778, 5.261, 6.93], [9.572, 3.396, 14.687], [9.443, 6.507, 7.084], [0.281, 1.126, 9.994], [7.599, 9.534, 12.164], [1.699, 2.822, 7.92], [9.465, 6.393, 8.716], [7.808, 2.2, 5.678], [2.893, 9.33, 14.933], [8.447, 3.815, 11.218], [3.26, 8.761, 6.246], [3.639, 9.507, 13.481], [5.09, 1.649, 5.413], [9.194, 1.832, 6.455], [2.943, 1.722, 10.029], [3.445, 9.94, 11.918], [9.324, 9.931, 8.608], [10.468, 5.629, 11.021], [3.969, 6.852, 9.112], [2.619, 8.9, 7.724], [6.53, 4.688, 8.43], [1.862, 10.073, 11.579], [7.089, 3.073, 11.661], [3.077, 2.262, 8.556], [6.088, 8.315, 7.376], [6.265, 6.781, 6.885], [10.402, 6.994, 10.043], [1.624, 2.063, 12.144], [3.602, 1.123, 5.898], [6.272, 4.041, 12.774], [8.343, 5.433, 6.586], [1.749, 6.509, 8.086], [9.775, 4.322, 13.347], [10.079, 1.86, 14.633], [5.746, 3.326, 8.807], [9.362, 0.904, 9.241], [5.016, 7.627, 10.122], [5.972, 8.356, 9.008], [3.092, 10.142, 5.396], [4.138, 3.494, 8.656], [3.383, 7.848, 15.335], [0.536, 8.207, 21.208], [0.585, 9.958, 23.163], [6.946, 9.864, 19.576], [1.95, 9.957, 21.688], [4.595, 2.456, 18.235], [9.053, 9.682, 16.178], [7.199, 2.95, 21.706], [0.632, 8.228, 19.074], [5.788, 1.205, 21.218], [8.291, 9.669, 18.04], [9.724, 1.674, 17.606], [9.791, 4.701, 22.798], [3.685, 10.283, 16.018], [8.643, 9.954, 23.228], [0.985, 4.763, 18.966], [1.695, 6.534, 19.653], [8.311, 4.7, 21.42], [8.953, 8.103, 13.922], [7.199, 6.451, 21.706], [3.386, 9.955, 23.222], [8.645, 6.454, 23.228], [1.95, 2.956, 21.685], [1.59, 0.727, 17.294], [5.612, 8.12, 19.054], [6.915, 6.602, 19.594], [8.825, 6.309, 16.22], [7.202, 9.952, 21.702], [1.902, 10.037, 19.527], [6.776, 4.582, 17.568], [5.829, 2.95, 23.178], [5.784, 4.7, 21.22], [1.949, 6.457, 21.688], [3.065, 8.207, 21.404], [4.28, 7.029, 18.231], [8.314, 8.202, 21.414], [9.789, 8.203, 22.798], [4.762, 4.177, 17.252], [4.515, 9.972, 18.622], [5.785, 8.196, 21.219], [8.644, 2.95, 23.231], [9.791, 1.204, 22.797], [5.83, 6.449, 23.179], [10.59, 0.438, 15.862], [0.534, 4.706, 21.206], [5.744, 1.132, 19.064], [7.088, 0.973, 17.476], [6.518, 6.008, 14.824], [0.586, 2.956, 23.164], [7.708, 7.708, 15.269], [7.252, 2.606, 19.48], [4.532, 4.704, 22.8], [5.829, 9.953, 23.169], [2.663, 6.673, 16.968], [5.896, 8.422, 14.721], [3.068, 1.204, 21.402], [9.368, 4.45, 18.53], [4.533, 8.203, 22.8], [0.603, 6.297, 17.566], [6.991, 8.128, 17.415], [0.631, 1.147, 19.047], [3.064, 4.709, 21.404], [0.585, 6.454, 23.164], [8.061, 2.872, 17.722], [0.539, 1.21, 21.206], [4.534, 1.203, 22.798], [9.902, 10.018, 19.154], [1.5, 2.901, 19.53], [8.316, 1.203, 21.411], [8.172, 6.07, 18.17], [3.387, 2.956, 23.215], [3.387, 6.457, 23.219], [8.003, 3.401, 15.206], [8.559, 7.995, 12.222], [2.931, 10.065, 17.764], [5.635, 0.184, 14.752], [6.535, 4.24, 14.624], [10.491, 5.807, 15.98], [9.241, 7.756, 18.63], [4.144, 5.654, 15.934], [4.906, 5.1, 12.04], [1.352, 9.774, 14.87], [5.282, 3.372, 15.521], [10.427, 4.073, 15.872], [4.854, 6.868, 14.726], [4.152, 5.943, 13.359], [1.972, 8.552, 17.534], [2.691, 4.694, 17.786], [3.744, 3.722, 11.786], [2.604, 4.535, 14.289], [1.464, 6.206, 15.186]]}, "run_times": ["melt and quench of 2 cells with the learned potential PET-MAD, 64 runs (163 atoms): 2,264 to 5,360 s each on 4 vCPUs (AMD EPYC, Intel Xeon).", "r²SCAN relaxation, 128 runs (163 atoms): 98 to 851 s each on 16 vCPUs (AMD EPYC, Intel Xeon).", "HSE06 single point, 4 runs (163 atoms): 408 to 839 s each on 16 vCPUs (AMD EPYC, Intel Xeon)."]}